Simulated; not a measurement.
{"material": "AgMg(110) on NaF(001) (rock salt structure)", "family": "metal films on oxides and halides", "design": {"metal": "AgMg(110)", "substrate": "NaF(001)"}, "interface": "AgMg(110) on NaF(001) (rock salt structure)", "metal_structure": "caesium chloride", "model": "A clean film on a clean face, at 0 K. It is strained to a common cell with at least six of its atoms to a layer, and never to a smaller one or a multiple of that, even where the two lattices match, so it usually meets the face at many different sites. The work of adhesion is the work to part them, or twice the metal's surface energy if that is less. The contact angle follows from it by the Young–Dupré equation.", "method": "r²SCAN+rVV10 with PAW at 450 eV, in the DFT code. The learned potential PET-MAD searched for the face's reconstruction and the film's placing, and DFT relaxed the lowest that it found, with the ceramic's lower half held and the film's outer layers rigid. There is no dipole correction. Each material's crystal and surface energy, and an insulator's band edges, were calculated once beforehand, and aren't among this design's timed runs.", "check_against_measurements": {"summary": "The work of adhesion was compared with published wetting, mostly read at second hand (Harding 1970, Ogino 1973, Li 1992, Gladkikh 2015, and others). Nearly all is of liquid drops, whose works were divided by 0.78, the median ratio of the liquids' measured tensions to the calculated surface energies. On 46 pairs, changes were 0.73 J/m² off, against 0.84 for predicting none, but changes of substrate alone were no better than predicting none, and Fe, Co and Ni on silica came out about 1 J/m² too low. So the least change is supported only for a change of metal. A single contact angle, fitted to all pairs, does better, at 0.60. Pairs that reacted in the laboratory were left out, though some are allowed here, such as Ti on MgO. The angle was not scored, and the height and the barrier are unchecked. Three pairs that were found later, on Y₂O₃ and BaTiO₃, were missed by 0.4 to 0.6 J/m², and leave those figures nearly as they are. Only 16 of the listed crystals were compared, so the rest are unchecked, as are films of Sb, Bi and compounds.", "properties": {"work of adhesion": {"bar": "missed, with an error in a change of 0.73 J/m² where at most 0.45 was allowed, and 73% of signs right where 80% were needed", "least_change_taken_as_resolved": "0.8 J/m²"}}, "failed": {"a work of adhesion's change between two substrates": "an error in a change of 0.68 J/m², against a bar of 0.45 and 0.60 for predicting no change"}}, "warnings": ["The film is perfectly ordered, and none of its elements is let gather at a face. Its contact angle is only formal."], "work_of_adhesion_J_per_m2": 0.37, "work_to_part_J_per_m2": 0.37, "work_to_part_before_sides_relax_J_per_m2": 0.68, "work_to_part_by_PET_MAD_J_per_m2": 0.41, "given_back_as_sides_relax_J_per_m2": {"film": 0.1, "ceramic": 0.21}, "contact_angle_degrees": 132, "metal_surface_energy_J_per_m2": 1.09, "ceramic_surface_energy_mean_of_both_faces_J_per_m2": 0.44, "first_layer_above_highest_ceramic_atom_angstrom": 2.49, "first_layer_to_nearest_ceramic_atom": {"Ag–F": {"least_angstrom": 3.32, "mean_angstrom": 3.61, "film_atoms": 7, "film_atoms_near_the_least": 4, "near_means_within_angstrom": 0.35}, "Ag–Na": {"least_angstrom": 3.24, "mean_angstrom": 3.41, "film_atoms": 7, "film_atoms_near_the_least": 5, "near_means_within_angstrom": 0.35}, "Mg–F": {"least_angstrom": 2.06, "mean_angstrom": 2.77, "film_atoms": 7, "film_atoms_near_the_least": 4, "near_means_within_angstrom": 0.35}, "Mg–Na": {"least_angstrom": 3.12, "mean_angstrom": 3.24, "film_atoms": 7, "film_atoms_near_the_least": 7, "near_means_within_angstrom": 0.35}}, "in_the_top_angstrom_of_a_cell_of_the_bare_face": "1 F and 1 Na", "area_angstrom2": 104.5, "film_principal_strains": [-0.0069, -0.0169], "angle_as_laid_between_film_shortest_in_plane_bond_and_face_shortest_repeat_degrees": 9.5, "k_mesh": [6, 1, 1], "electron_barrier_with_HSE06_edges_eV": 2.46, "ceramic_HSE06_gap_on_its_mesh_eV": 8.73, "barrier_range_over_the_middle_atoms_eV": 1.1, "barrier_definition": "The bulk's HSE06 conduction edge, lined up on the electrostatic potential at the slab's middle atoms, less the slab's r²SCAN+rVV10 Fermi level. The range is the span of those atoms' line-ups. That span is between single sites of a thin, relaxed slab, and isn't the mean's error. In 173 test designs the innermost atoms alone moved the mean by at most about 0.25 eV.", "bulk_HSE06_and_r2SCAN_edges_seconds_on_16_CPUs": 4, "crystals": ["AgMg is indexed in Pm-3m, with a = 3.288 Å, as DFT relaxed it. It started from the Crystallography Open Database's entry 1509456, which PET-MAD relaxed first."], "structure_relaxed_by_PET_MAD": {"cell_angstrom": [[3.232, 3.232, 0.0], [-16.16, 16.16, 0.0], [0.0, 0.0, 28.065]], "elements": ["F", "F", "F", "F", "F", "F", "F", "F", "F", "F", "Na", "Na", "Na", "Na", "Na", "Na", "Na", "Na", "Na", "Na", "F", "F", "F", "F", "F", "F", "F", "F", "F", "F", "Na", "Na", "Na", "Na", "Na", "Na", "Na", "Na", "Na", "Na", "F", "F", "F", "F", "F", "F", "F", "F", "F", "F", "Na", "Na", "Na", "Na", "Na", "Na", "Na", "Na", "Na", "Na", "F", "F", "F", "F", "F", "F", "F", "F", "F", "F", "Na", "Na", "Na", "Na", "Na", "Na", "Na", "Na", "Na", "Na", "Mg", "Mg", "Mg", "Mg", "Mg", "Mg", "Mg", "Ag", "Ag", "Ag", "Ag", "Ag", "Ag", "Ag", "Mg", "Mg", "Mg", "Mg", "Mg", "Mg", "Mg", "Ag", "Ag", "Ag", "Ag", "Ag", "Ag", "Ag", "Mg", "Mg", "Mg", "Mg", "Mg", "Mg", "Mg", "Ag", "Ag", "Ag", "Ag", "Ag", "Ag", "Ag", "Mg", "Mg", "Mg", "Mg", "Mg", "Mg", "Mg", "Ag", "Ag", "Ag", "Ag", "Ag", "Ag", "Ag"], "positions_angstrom": [[-11.31, 14.54, 5.5], [-11.31, 17.772, 5.5], [-8.078, 11.308, 5.5], [-8.078, 14.54, 5.5], [-4.846, 8.077, 5.5], [-4.846, 11.308, 5.5], [-1.614, 4.845, 5.5], [-1.614, 8.077, 5.5], [-14.542, 17.772, 5.5], [1.618, 4.845, 5.5], [-9.695, 16.156, 5.533], [-12.927, 16.156, 5.533], [-6.463, 12.924, 5.533], [-9.695, 12.924, 5.533], [-3.231, 9.692, 5.533], [-6.463, 9.692, 5.533], [0.001, 6.46, 5.533], [-3.231, 6.46, 5.533], [-12.927, 19.388, 5.533], [0.001, 3.228, 5.533], [-12.928, 12.928, 7.819], [-12.928, 16.16, 7.819], [-9.696, 9.696, 7.819], [-9.696, 12.928, 7.819], [-6.464, 6.464, 7.819], [-6.464, 9.696, 7.819], [-3.232, 3.232, 7.819], [-3.232, 6.464, 7.819], [0.0, 0.0, 7.819], [-0.0, 3.232, 7.819], [-11.312, 14.544, 7.819], [-14.544, 14.544, 7.819], [-8.08, 11.312, 7.819], [-11.312, 11.312, 7.819], [-4.848, 8.08, 7.819], [-8.08, 8.08, 7.819], [-1.616, 4.848, 7.819], [-4.848, 4.848, 7.819], [1.616, 1.616, 7.819], [-1.616, 1.616, 7.819], [-11.276, 14.508, 10.159], [-14.545, 14.546, 10.133], [-8.083, 11.315, 10.153], [-11.301, 11.302, 10.216], [-4.852, 8.083, 10.248], [-8.083, 8.084, 10.247], [-1.619, 4.85, 10.15], [-4.855, 4.855, 10.246], [1.577, 1.655, 10.161], [-1.631, 1.632, 10.215], [-12.946, 12.945, 10.102], [-12.931, 16.163, 10.116], [-9.703, 9.702, 10.093], [-9.709, 12.94, 10.029], [-6.47, 6.47, 10.143], [-6.468, 9.701, 10.057], [-3.234, 3.233, 10.091], [-3.235, 6.467, 10.06], [0.011, -0.012, 10.103], [0.007, 3.225, 10.031], [-12.904, 12.906, 12.348], [-12.926, 16.16, 12.41], [-9.73, 9.731, 12.333], [-9.671, 12.905, 13.065], [-6.476, 6.478, 12.391], [-6.646, 9.878, 13.107], [-3.214, 3.214, 12.331], [-3.074, 6.306, 13.09], [-0.026, 0.029, 12.348], [-0.046, 3.278, 13.061], [-11.357, 14.59, 12.428], [-14.544, 14.546, 12.477], [-8.15, 11.382, 12.374], [-11.34, 11.342, 12.551], [-4.855, 8.089, 12.552], [-8.124, 8.126, 12.625], [-1.566, 4.797, 12.372], [-4.822, 4.824, 12.621], [1.661, 1.573, 12.43], [-1.598, 1.6, 12.549], [-0.198, 3.431, 15.057], [-2.714, 5.949, 15.067], [-4.87, 8.102, 15.793], [-7.022, 10.255, 15.077], [-9.544, 12.778, 15.064], [-11.842, 15.075, 15.643], [-14.078, 17.311, 15.662], [-3.086, 3.091, 15.557], [-5.354, 5.356, 15.789], [-7.621, 7.622, 15.801], [-9.871, 9.876, 15.556], [-12.305, 12.309, 15.689], [-14.575, 14.576, 15.74], [-16.848, 16.849, 15.702], [-1.914, 1.914, 17.874], [-4.141, 4.141, 17.937], [-6.488, 6.487, 18.029], [-8.84, 8.84, 17.944], [-11.068, 11.069, 17.859], [-13.399, 13.398, 17.975], [-15.745, 15.743, 17.979], [-1.42, 4.653, 17.445], [-3.642, 6.873, 17.888], [-6.109, 9.339, 17.884], [-8.328, 11.561, 17.435], [-10.578, 13.81, 17.79], [-12.956, 16.186, 17.971], [-15.336, 18.567, 17.807], [-0.259, 3.489, 20.24], [-2.567, 5.797, 20.24], [-4.876, 8.106, 20.24], [-7.184, 10.414, 20.24], [-9.493, 12.723, 20.24], [-11.801, 15.032, 20.24], [-14.11, 17.34, 20.24], [-3.029, 3.027, 20.24], [-5.338, 5.336, 20.24], [-7.646, 7.644, 20.24], [-9.955, 9.953, 20.24], [-12.263, 12.261, 20.24], [-14.572, 14.57, 20.24], [-16.88, 16.878, 20.24], [-1.875, 1.873, 22.565], [-4.183, 4.181, 22.565], [-6.492, 6.49, 22.565], [-8.8, 8.798, 22.565], [-11.109, 11.107, 22.565], [-13.417, 13.416, 22.565], [-15.726, 15.724, 22.565], [-1.413, 4.643, 22.565], [-3.722, 6.952, 22.565], [-6.03, 9.26, 22.565], [-8.339, 11.569, 22.565], [-10.647, 13.877, 22.565], [-12.956, 16.186, 22.565], [-15.264, 18.494, 22.565]]}, "structure_relaxed_by_DFT": {"cell_angstrom": [[3.232, 3.232, 0.0], [-16.16, 16.16, 0.0], [0.0, 0.0, 28.065]], "elements": ["F", "F", "F", "F", "F", "F", "F", "F", "F", "F", "Na", "Na", "Na", "Na", "Na", "Na", "Na", "Na", "Na", "Na", "F", "F", "F", "F", "F", "F", "F", "F", "F", "F", "Na", "Na", "Na", "Na", "Na", "Na", "Na", "Na", "Na", "Na", "F", "F", "F", "F", "F", "F", "F", "F", "F", "F", "Na", "Na", "Na", "Na", "Na", "Na", "Na", "Na", "Na", "Na", "F", "F", "F", "F", "F", "F", "F", "F", "F", "F", "Na", "Na", "Na", "Na", "Na", "Na", "Na", "Na", "Na", "Na", "Mg", "Mg", "Mg", "Mg", "Mg", "Mg", "Mg", "Ag", "Ag", "Ag", "Ag", "Ag", "Ag", "Ag", "Mg", "Mg", "Mg", "Mg", "Mg", "Mg", "Mg", "Ag", "Ag", "Ag", "Ag", "Ag", "Ag", "Ag", "Mg", "Mg", "Mg", "Mg", "Mg", "Mg", "Mg", "Ag", "Ag", "Ag", "Ag", "Ag", "Ag", "Ag", "Mg", "Mg", "Mg", "Mg", "Mg", "Mg", "Mg", "Ag", "Ag", "Ag", "Ag", "Ag", "Ag", "Ag"], "positions_angstrom": [[-11.31, 14.54, 5.5], [-11.31, 17.772, 5.5], [-8.078, 11.308, 5.5], [-8.078, 14.54, 5.5], [-4.846, 8.077, 5.5], [-4.846, 11.308, 5.5], [-1.614, 4.845, 5.5], [-1.614, 8.077, 5.5], [-14.542, 17.772, 5.5], [1.618, 4.845, 5.5], [-9.695, 16.156, 5.533], [-12.927, 16.156, 5.533], [-6.463, 12.924, 5.533], [-9.695, 12.924, 5.533], [-3.231, 9.692, 5.533], [-6.463, 9.692, 5.533], [0.001, 6.46, 5.533], [-3.231, 6.46, 5.533], [-12.927, 19.388, 5.533], [0.001, 3.228, 5.533], [-12.928, 12.928, 7.819], [-12.928, 16.16, 7.819], [-9.696, 9.696, 7.819], [-9.696, 12.928, 7.819], [-6.464, 6.464, 7.819], [-6.464, 9.696, 7.819], [-3.232, 3.232, 7.819], [-3.232, 6.464, 7.819], [0.0, 0.0, 7.819], [0.0, 3.232, 7.819], [-11.312, 14.544, 7.819], [-14.544, 14.544, 7.819], [-8.08, 11.312, 7.819], [-11.312, 11.312, 7.819], [-4.848, 8.08, 7.819], [-8.08, 8.08, 7.819], [-1.616, 4.848, 7.819], [-4.848, 4.848, 7.819], [1.616, 1.616, 7.819], [-1.616, 1.616, 7.819], [-11.279, 14.511, 10.104], [-14.546, 14.546, 10.088], [-8.082, 11.314, 10.106], [-11.304, 11.304, 10.158], [-4.851, 8.083, 10.189], [-8.082, 8.082, 10.173], [-1.62, 4.852, 10.106], [-4.852, 4.852, 10.173], [1.579, 1.654, 10.106], [-1.629, 1.63, 10.158], [-12.945, 12.946, 10.088], [-12.93, 16.162, 10.101], [-9.702, 9.702, 10.072], [-9.708, 12.94, 10.065], [-6.467, 6.467, 10.12], [-6.469, 9.701, 10.1], [-3.231, 3.231, 10.072], [-3.233, 6.465, 10.1], [0.012, -0.012, 10.089], [0.006, 3.226, 10.067], [-12.902, 12.902, 12.277], [-12.93, 16.163, 12.337], [-9.727, 9.727, 12.252], [-9.672, 12.904, 12.992], [-6.471, 6.471, 12.31], [-6.635, 9.867, 13.018], [-3.214, 3.214, 12.252], [-3.084, 6.315, 13.006], [-0.035, 0.035, 12.279], [-0.043, 3.275, 12.994], [-11.353, 14.586, 12.406], [-14.548, 14.548, 12.496], [-8.146, 11.378, 12.356], [-11.336, 11.336, 12.567], [-4.852, 8.083, 12.559], [-8.118, 8.118, 12.623], [-1.567, 4.799, 12.357], [-4.823, 4.823, 12.617], [1.651, 1.581, 12.41], [-1.603, 1.603, 12.567], [-0.208, 3.44, 15.042], [-2.704, 5.936, 15.048], [-4.87, 8.101, 15.771], [-7.032, 10.263, 15.052], [-9.527, 12.759, 15.043], [-11.825, 15.057, 15.639], [-14.081, 17.313, 15.65], [-3.076, 3.076, 15.571], [-5.345, 5.345, 15.784], [-7.628, 7.628, 15.792], [-9.893, 9.893, 15.573], [-12.272, 12.272, 15.691], [-14.57, 14.57, 15.779], [-16.864, 16.864, 15.699], [-1.908, 1.908, 17.878], [-4.143, 4.142, 17.933], [-6.486, 6.486, 18.021], [-8.833, 8.832, 17.937], [-11.069, 11.068, 17.874], [-13.389, 13.388, 17.975], [-15.747, 15.746, 17.979], [-1.417, 4.648, 17.537], [-3.639, 6.87, 17.885], [-6.104, 9.335, 17.885], [-8.327, 11.558, 17.54], [-10.575, 13.806, 17.814], [-12.951, 16.182, 17.964], [-15.331, 18.562, 17.82], [-0.256, 3.487, 20.24], [-2.564, 5.796, 20.24], [-4.873, 8.104, 20.24], [-7.181, 10.413, 20.24], [-9.49, 12.721, 20.24], [-11.798, 15.03, 20.24], [-14.107, 17.338, 20.24], [-3.026, 3.025, 20.24], [-5.334, 5.334, 20.24], [-7.643, 7.642, 20.24], [-9.951, 9.951, 20.24], [-12.26, 12.26, 20.24], [-14.568, 14.568, 20.24], [-16.877, 16.877, 20.24], [-1.872, 1.871, 22.564], [-4.18, 4.18, 22.564], [-6.489, 6.488, 22.564], [-8.797, 8.797, 22.564], [-11.106, 11.105, 22.564], [-13.414, 13.414, 22.564], [-15.723, 15.722, 22.564], [-1.41, 4.641, 22.564], [-3.718, 6.95, 22.564], [-6.027, 9.258, 22.564], [-8.335, 11.567, 22.564], [-10.644, 13.876, 22.564], [-12.952, 16.184, 22.564], [-15.261, 18.493, 22.564]]}, "notes_on_the_results": {"warnings": ["The ceramic's top, from which the height is taken, is at its highest F, and 0.57 Å above the bare face's. Of the atoms in its outer 1 Å, 4 of 10 F have risen by 0.56 to 0.60 Å, 6 of 10 Na have risen by 0.11 to 0.23 Å and 4 of 10 F have sunk by 0.12 to 0.14 Å. The rest have kept their heights within 0.1 Å."]}, "run_times": ["search of a film's placings with PET-MAD (136 atoms): 103 s on 16 vCPUs (AMD EPYC).", "r²SCAN+rVV10 relaxation of a slab, 5 runs (56 to 136 atoms): 54 to 362 s each on 16 vCPUs (Intel Xeon).", "r²SCAN+rVV10 levels of a slab (136 atoms): 52 s on 16 vCPUs (AMD EPYC)."]}